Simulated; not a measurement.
{"formula": "Ni3Cu4Zn2", "space_group": "C2/m", "property": "orbital make-up of the electronic states", "method": {"name": "r²SCAN, with Löwdin's projections of the states", "program": "our DFT code", "known_error": "In our tests on 61 crystals, our DFT code and VASP agreed within 0.05 eV on a centre and 1 point on a share nine times in ten, but another choice of orbitals often changes a share by 10 to 60% of itself, and typically moves a centre by 0.1 eV, or by 0.3 for an early metal's d and 0.7 for a metal's p."}, "notes": ["Our DFT code projects the states on free atoms' orbitals, made orthogonal by Löwdin's method, and our own script averages over energy, so counts and shares are approximate.", "A shell's centre is the mean energy of the middle 80% of its filled states, over all its element's atoms, and its marks are the means around their 10% and 90% points. Its count includes its share of the bonds, so a formally empty shell has one too.", "In our tests against measurement (in arXiv:1505.05245 and arXiv:2007.11150), r²SCAN put the d states of Zn and Cd 1.6 to 3.2 eV too high.", "Energies are from the Fermi level, and states are counted down to −12 eV, or −17 for Zn 3d. A shell may have gaps between its marks, so its centre is a mean and needn't be a level. Weight in a distant band can pull a mark far out, and the centre too.", "Densities of states are of both spins, and are converged to about 5%, except beside narrow peaks and in dips. Those at the Fermi level are averaged over about 0.1 eV, so beside a steep edge they take in its tail.", "The rest of the states lies in shells that aren't named, such as most elements' outer s, or in no orbital, as between the atoms. Most metals' empty p shells aren't projected on, so their neighbours' counts and shares take in part of that weight."], "structure": {"cell": {"a": 7.977, "b": 3.586, "c": 7.567, "beta": 108.77}, "sites": [["Ni", "2a", 0, 0, 0], ["Ni", "4i", 0.3346, 0, 0.4451], ["Cu", "4i", 0.0023, 0, 0.3373], ["Cu", "4i", 0.3341, 0, 0.111], ["Zn", "4i", 0.3319, 0, 0.7745]], "relaxed_in": "r²SCAN", "starting_structure": "a calculated one from the Alexandria database"}, "values": {"filled_shells": {"Ni 3d": {"electrons_per_atom": 9.0, "centre_eV": -1.52, "lower_mark_eV": -3.5, "upper_mark_eV": -0.5}, "Cu 3d": {"electrons_per_atom": 9.8, "centre_eV": -3.19, "lower_mark_eV": -4.4, "upper_mark_eV": -1.7}, "Zn 3d": {"electrons_per_atom": 10.0, "centre_eV": -7.54, "lower_mark_eV": -7.7, "upper_mark_eV": -6.9}}, "states_at_the_fermi_level_per_eV_per_atom": 0.51, "mean_states_per_eV_per_atom_in_ranges_from_the_fermi_level": {"−1.5 to 0 eV": 1.46, "−0.3 to 0 eV": 0.65, "0 to 0.3 eV": 0.42, "0 to 1.5 eV": 0.34}, "shares_at_the_fermi_level_percent": {"Ni 3d": 56, "Cu 3d": 11, "Zn 3d": 1, "the rest": 33}, "states_at_the_fermi_level_per_eV_per_atom_of_its_element": {"Ni 3d": 0.85, "Cu 3d": 0.12, "Zn 3d": 0.012}}, "ground_state": {"method": "r²SCAN", "program": "our DFT code", "energy_above_hull_meV_per_atom": 47, "magnetic_order": "none"}, "notes_on_the_results": {"notes": ["Within 1.5 eV of the Fermi level the density of states, per eV and atom and averaged over about 0.1 eV, is highest (2.57) at −0.90 eV. It stays above half of that from −1.83 to −0.58 eV, which reaches beyond those 1.5 eV. Within 1.5 eV of the Fermi level it is lowest (0.29) at the upper end of that range."]}, "run_times": {"this_property": ["Our DFT code, r²SCAN single point with density of states (9 atoms, 11×11×11 k-mesh, 21×21×21 k-mesh for the density of states): 1.7 min on 16 vCPUs (AMD EPYC)."]}}